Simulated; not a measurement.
{"material": "P6₃/mmc AuSn(0001) on P6₃/mmc Ti₂GaC(0001)", "family": "joints between two conductors", "design": {"substrate": "Ti2GaC", "film": "AuSn", "fit": 1}, "method": "One abrupt interface between two stoichiometric slabs in vacuum, at 0 K, with the film strained to the substrate. Indices are on the axes of each space group's standard setting. Each crystal was relaxed beforehand in r²SCAN+rVV10 in VASP. The learned potential PET-MAD ranked its faces and endings, and with D3 chose the arrangement, and but for magnetic metals and some other magnets set the film's thinning and inner displacements and each slab's far face, which DFT holds as they are. r²SCAN+rVV10 in our DFT code (PAW, 480 eV, dipole correction) relaxed up to 6 Å on each side of the interface, and the same atoms of each slab alone, for up to three pairs of endings. The values are those of the pair with the highest work of separation less the cost of its two cuts, which is the potential's less what the bare slabs gain in DFT.", "check_against_measurements": {"summary": "The works were compared with published values for 30 pairs. The 6 pairs of solid elements, whose values rest on estimated surface energies, were 0.27 J/m² off (root mean square), but the 24 of a metal on a carbide, nitride or boride, mostly measured as liquid drops and then raised by 28% (the median by which the solid metals' calculated surface energies exceed their liquids' measured surface tensions), were 1.3 J/m² too high on average, and their differences hardly beat predicting none (1.15 against 1.26 J/m²). The work functions of 41 faces, nearly all of elements, were 0.31 eV off, and 0.11 eV too low on average. Works between other compounds, and the distance, are unchecked. About a fifth of the library was added after this comparison: most of its magnets, ordered alloys and semimetals, every crystal of over 24 atoms, and those with Pr, Nd or a noble gas.", "properties": {"work of separation": {"bar": "missed, with an error in a change of 1.18 J/m², against a bar of 0.45 and 1.44 for predicting no change", "least_change_taken_as_resolved": "1.45 J/m²"}, "contact potential": {"bar": "missed, with an error in a change of 0.41 eV, against a bar of 0.30 and 0.82 for predicting no change", "least_change_taken_as_resolved": "0.45 eV"}}}, "warnings": ["Nothing tests how far the two crystals would react in time, or whether this interface could be grown. Other faces, endings or oxygen contents can give very different values."], "caution": "Some of these results are doubtful; see the notes after them.", "substrate": {"formula": "Ti2GaC", "space_group": "P6_3/mmc", "lattice_lengths_A": [3.064, 3.064, 13.316], "face": "(0001)", "cells_in_the_ending": 1, "outer_planes_before_relaxing": "Ti, C at 1.1 Å, Ti at 2.3 Å", "on_the_relaxed_bare_face": "each element's outermost atom lies at a depth of 0.0 Å for Ti, 1.1 Å for C and 4.5 Å for Ga", "bare_work_function_eV": 4.83}, "film": {"formula": "AuSn", "space_group": "P6_3/mmc", "lattice_lengths_A": [4.334, 4.334, 5.586], "face": "(0001)", "cells_in_the_ending": 1, "outer_planes_before_relaxing": "Au, Sn at 1.4 Å, Au at 2.8 Å", "on_the_relaxed_bare_face": "each element's outermost atom lies at a depth of 0.0 Å for Sn and 0.0 Å for Au", "note": "The lattice lengths are the unstrained crystal's, and the bare levels the strained film's.", "bare_work_function_eV": 4.47}, "fit": "7 cells of AuSn(0001) on 13 of Ti₂GaC(0001), with [41-50] along [7-5-20], in 105.7 Å² and 174 atoms; the film is strained by −3.6% and −3.6% in the plane and +5.0% along its normal", "values": {"work_of_separation_J_per_m2": 3.83, "shortest_distance_across_A": 2.71, "contact_potential_eV": -0.37}, "standard_errors": {}, "definitions": {"work_of_separation_J_per_m2": "The energy to part the interface into two relaxed slabs, with the film still strained.", "shortest_distance_across_A": "The shortest distance between an atom of the substrate and one of the film.", "contact_potential_eV": "The film's work function less the substrate's, on the bare faces that join."}, "search": ["the learned potential PET-MAD, with D3's dispersion, relaxed 64 placings of 4 pairs of endings, and has a work of separation of 3.94 J/m² for this one", "Ti₂GaC ends, before relaxing and in one cell of its face, in Ti, C at 1.1 Å, Ti at 2.3 Å", "AuSn ends, before relaxing and in one cell of its face, in Au, Sn at 1.4 Å, Au at 2.8 Å"], "other_endings": ["in the same DFT with AuSn ending in Sn, Au at 1.4 Å, Sn at 2.8 Å, which ranks 0.43 J/m² behind: contact potential −0.42 eV and work of separation 3.39 J/m², with a bare work function of 4.41 eV for AuSn and Au–Ti nearest across (its joined cell's furthest atom, of Au, moved 2.26 Å; less sure, for a rearranged joined cell)"], "bonding": "shortest distance across 2.71 Å (Au–Ti, the film's atom first); contacts within 1.17 times their covalent radii and 0.7 Å of both atoms' shortest: Au–Ti 19.9 per nm² at 2.71–2.87 Å, Sn–Ti 8.5 per nm² at 2.86–3.23 Å", "structure": {"cell_A": [[-3.064, 10.615, 0.0], [-7.661, -7.961, 0.0], [0.0, 0.0, 40.32]], "symbols": "Ga Ti C Ti Ga Ti C Ti Ga Ti C Ti Ga Ti C Ti Ga Ti C Ti Ga Ti C Ti Ga Ti C Ti Ga Ti C Ti Ga Ti C Ti Ga Ti C Ti Ga Ti C Ti Ga Ti C Ti Ga Ti C Ti Ga Ti C Ti Ga Ti C Ti Ga Ti C Ti Ga Ti C Ti Ga Ti C Ti Ga Ti C Ti Ga Ti C Ti Ga Ti C Ti Ga Ti C Ti Ga Ti C Ti Ga Ti C Ti Ga Ti C Ti Ga Ti C Ti Sn Au Sn Au Sn Au Sn Au Sn Au Sn Au Sn Au Sn Au Sn Au Sn Au Sn Au Sn Au Sn Au Sn Au Sn Au Sn Au Sn Au Sn Au Sn Au Sn Au Sn Au Sn Au Sn Au Sn Au Sn Au Sn Au Sn Au Sn Au Sn Au Sn Au Sn Au Sn Au Sn Au Sn Au Sn Au", "substrate_atoms": 104, "positions_from_the_learned_potential_A": [[-6.13, -3.54, 7.14], [-4.6, -4.42, 9.26], [-6.13, -5.31, 10.42], [-6.13, -3.54, 11.56], [-4.6, -4.42, 13.72], [-6.11, -3.55, 15.88], [-6.12, -5.31, 17.04], [-4.61, -4.42, 18.21], [-7.66, -0.89, 7.14], [-6.13, -1.77, 9.26], [-7.66, -2.65, 10.42], [-7.66, -0.88, 11.56], [-6.13, -1.77, 13.72], [-7.66, -0.88, 15.87], [-7.65, -2.65, 17.0], [-6.11, -1.75, 18.14], [-9.19, 1.77, 7.14], [-7.66, 0.88, 9.26], [-9.2, -0.0, 10.42], [-9.2, 1.77, 11.56], [-7.66, 0.88, 13.72], [-9.18, 1.77, 15.87], [-9.2, -0.01, 17.0], [-7.69, 0.88, 18.13], [-4.6, -0.89, 7.14], [-3.07, -1.77, 9.26], [-4.6, -2.65, 10.42], [-4.6, -0.88, 11.56], [-3.06, -1.77, 13.72], [-4.6, -0.89, 15.87], [-4.59, -2.66, 17.05], [-3.05, -1.73, 18.15], [-6.13, 1.77, 7.14], [-4.6, 0.88, 9.26], [-6.13, -0.0, 10.42], [-6.13, 1.77, 11.56], [-4.6, 0.88, 13.72], [-6.13, 1.78, 15.88], [-6.14, 0.01, 17.0], [-4.62, 0.87, 18.15], [-7.66, 4.42, 7.14], [-6.13, 3.54, 9.26], [-7.66, 2.65, 10.42], [-7.66, 4.42, 11.56], [-6.13, 3.54, 13.72], [-7.65, 4.43, 15.91], [-7.66, 2.65, 17.05], [-6.13, 3.52, 18.2], [-3.06, 1.77, 7.14], [-1.53, 0.88, 9.26], [-3.07, -0.0, 10.42], [-3.07, 1.77, 11.56], [-1.53, 0.88, 13.72], [-3.08, 1.77, 15.87], [-3.07, -0.01, 17.0], [-1.53, 0.88, 18.13], [-4.6, 4.42, 7.14], [-3.07, 3.54, 9.26], [-4.6, 2.65, 10.42], [-4.6, 4.42, 11.56], [-3.06, 3.54, 13.72], [-4.6, 4.43, 15.91], [-4.6, 2.66, 17.04], [-3.03, 3.51, 18.16], [-6.13, 7.08, 7.14], [-4.6, 6.19, 9.26], [-6.13, 5.31, 10.42], [-6.13, 7.08, 11.56], [-4.6, 6.19, 13.72], [-6.13, 7.07, 15.91], [-6.13, 5.31, 17.04], [-4.59, 6.21, 18.2], [-7.66, -6.19, 7.14], [-9.2, 3.54, 9.26], [-0.0, -0.0, 10.42], [-7.66, -6.19, 11.56], [-9.19, 3.54, 13.72], [-7.65, -6.18, 15.87], [-10.72, 2.65, 17.0], [-9.23, 3.52, 18.16], [-1.53, 4.42, 7.14], [-7.66, -4.42, 9.26], [-1.53, 2.65, 10.42], [-1.53, 4.42, 11.56], [-7.66, -4.42, 13.72], [-1.54, 4.43, 15.87], [-1.53, 2.66, 17.0], [-7.66, -4.4, 18.15], [-3.06, 7.08, 7.14], [-9.2, -1.77, 9.26], [-3.07, 5.31, 10.42], [-3.07, 7.08, 11.56], [-9.19, -1.77, 13.72], [-3.08, 7.07, 15.88], [-3.06, 5.31, 17.05], [-9.18, -1.79, 18.14], [-1.53, -0.89, 7.14], [-3.07, 8.85, 9.26], [-4.6, 7.96, 10.42], [-1.53, -0.88, 11.56], [-3.06, 8.85, 13.72], [-1.53, -0.9, 15.87], [-4.6, 7.96, 17.04], [-3.04, 8.84, 18.15], [-8.1, 3.92, 33.18], [-7.22, -5.68, 31.8], [-5.25, -4.29, 30.29], [-7.22, -5.68, 28.8], [-8.1, 3.92, 27.33], [-7.22, -5.68, 25.86], [-5.3, -4.28, 24.5], [-7.32, -4.78, 22.66], [-8.27, 4.19, 21.52], [-7.69, -6.18, 20.25], [-5.69, 0.51, 33.18], [-7.88, 1.52, 31.8], [-5.91, 2.91, 30.29], [-7.88, 1.52, 28.8], [-5.69, 0.51, 27.33], [-7.88, 1.52, 25.86], [-5.89, 2.86, 24.5], [-7.92, 1.68, 22.9], [-6.33, 1.27, 20.59], [-9.19, 1.75, 20.35], [-3.94, 4.3, 33.18], [-6.13, 5.31, 31.8], [-4.16, 6.7, 30.29], [-6.13, 5.31, 28.8], [-3.94, 4.3, 27.33], [-6.13, 5.31, 25.86], [-4.12, 6.74, 24.51], [-6.13, 5.31, 23.09], [-4.08, 3.99, 21.56], [-6.11, 5.29, 20.29], [-3.28, -2.9, 33.18], [-5.47, -1.89, 31.8], [-3.5, -0.5, 30.29], [-5.47, -1.89, 28.8], [-3.28, -2.9, 27.33], [-5.47, -1.89, 25.86], [-3.48, -0.5, 24.52], [-5.3, -1.93, 22.9], [-2.95, -2.9, 21.52], [-4.6, -0.9, 20.34], [-1.53, 0.89, 33.18], [-3.72, 1.9, 31.8], [-1.75, 3.29, 30.29], [-3.72, 1.9, 28.8], [-1.53, 0.89, 27.33], [-3.72, 1.9, 25.86], [-1.76, 3.27, 24.52], [-4.5, 1.33, 22.65], [-1.54, 0.87, 22.5], [-3.06, 1.73, 20.25], [-7.44, -3.28, 33.18], [-1.97, 5.69, 31.8], [-7.66, -0.88, 30.29], [-1.97, 5.69, 28.8], [-7.44, -3.28, 27.33], [-1.97, 5.69, 25.86], [-7.66, -0.88, 24.2], [-2.08, 5.58, 22.9], [-6.47, -3.12, 20.61], [-1.54, 4.42, 20.36], [-9.85, 0.13, 33.18], [-4.38, 9.1, 31.8], [-10.07, 2.53, 30.29], [-4.38, 9.1, 28.8], [-9.85, 0.13, 27.33], [-4.38, 9.1, 25.86], [-10.07, 2.55, 24.52], [-3.5, 8.71, 22.65], [-2.54, 7.14, 20.59], [-1.5, -0.87, 20.25]], "relaxed_positions_A": [[-6.13, -3.54, 7.14], [-4.6, -4.42, 9.26], [-6.13, -5.31, 10.42], [-6.13, -3.54, 11.56], [-4.6, -4.42, 13.72], [-6.12, -3.55, 15.9], [-6.12, -5.31, 17.07], [-4.6, -4.42, 18.21], [-7.66, -0.89, 7.14], [-6.13, -1.77, 9.26], [-7.66, -2.65, 10.42], [-7.66, -0.88, 11.56], [-6.13, -1.77, 13.72], [-7.66, -0.88, 15.88], [-7.66, -2.65, 17.02], [-6.11, -1.76, 18.14], [-9.19, 1.77, 7.14], [-7.66, 0.88, 9.26], [-9.2, -0.0, 10.42], [-9.2, 1.77, 11.56], [-7.66, 0.88, 13.72], [-9.19, 1.77, 15.88], [-9.2, -0.01, 17.02], [-7.69, 0.9, 18.13], [-4.6, -0.89, 7.14], [-3.07, -1.77, 9.26], [-4.6, -2.65, 10.42], [-4.6, -0.88, 11.56], [-3.06, -1.77, 13.72], [-4.6, -0.89, 15.88], [-4.6, -2.65, 17.07], [-3.06, -1.72, 18.19], [-6.13, 1.77, 7.14], [-4.6, 0.88, 9.26], [-6.13, -0.0, 10.42], [-6.13, 1.77, 11.56], [-4.6, 0.88, 13.72], [-6.13, 1.78, 15.9], [-6.14, 0.0, 17.02], [-4.61, 0.87, 18.17], [-7.66, 4.42, 7.14], [-6.13, 3.54, 9.26], [-7.66, 2.65, 10.42], [-7.66, 4.42, 11.56], [-6.13, 3.54, 13.72], [-7.66, 4.42, 15.92], [-7.67, 2.66, 17.07], [-6.13, 3.53, 18.2], [-3.06, 1.77, 7.14], [-1.53, 0.88, 9.26], [-3.07, -0.0, 10.42], [-3.07, 1.77, 11.56], [-1.53, 0.88, 13.72], [-3.08, 1.77, 15.89], [-3.07, -0.01, 17.03], [-1.54, 0.89, 18.14], [-4.6, 4.42, 7.14], [-3.07, 3.54, 9.26], [-4.6, 2.65, 10.42], [-4.6, 4.42, 11.56], [-3.06, 3.54, 13.72], [-4.6, 4.43, 15.92], [-4.6, 2.66, 17.07], [-3.04, 3.51, 18.19], [-6.13, 7.08, 7.14], [-4.6, 6.19, 9.26], [-6.13, 5.31, 10.42], [-6.13, 7.08, 11.56], [-4.6, 6.19, 13.72], [-6.13, 7.08, 15.92], [-6.13, 5.31, 17.04], [-4.6, 6.2, 18.2], [-7.66, -6.19, 7.14], [-9.2, 3.54, 9.26], [-0.0, -0.0, 10.42], [-7.66, -6.19, 11.56], [-9.19, 3.54, 13.72], [-7.66, -6.18, 15.89], [-10.72, 2.65, 17.03], [-9.23, 3.53, 18.19], [-1.53, 4.42, 7.14], [-7.66, -4.42, 9.26], [-1.53, 2.65, 10.42], [-1.53, 4.42, 11.56], [-7.66, -4.42, 13.72], [-1.54, 4.42, 15.88], [-1.54, 2.67, 17.03], [-7.67, -4.4, 18.17], [-3.06, 7.08, 7.14], [-9.2, -1.77, 9.26], [-3.07, 5.31, 10.42], [-3.07, 7.08, 11.56], [-9.19, -1.77, 13.72], [-3.08, 7.08, 15.9], [-3.07, 5.31, 17.07], [-9.19, -1.8, 18.14], [-1.53, -0.89, 7.14], [-3.07, 8.85, 9.26], [-4.6, 7.96, 10.42], [-1.53, -0.88, 11.56], [-3.06, 8.85, 13.72], [-1.53, -0.89, 15.89], [-4.61, 7.96, 17.07], [-3.05, 8.84, 18.17], [-8.09, 3.92, 33.22], [-7.21, -5.68, 31.84], [-5.24, -4.29, 30.33], [-7.21, -5.68, 28.84], [-8.09, 3.92, 27.37], [-7.21, -5.68, 25.9], [-5.28, -4.28, 24.47], [-7.34, -4.76, 22.67], [-8.3, 4.18, 21.47], [-7.74, -6.17, 20.26], [-5.68, 0.51, 33.22], [-7.87, 1.52, 31.84], [-5.9, 2.91, 30.33], [-7.87, 1.52, 28.84], [-5.68, 0.51, 27.37], [-7.87, 1.52, 25.9], [-5.87, 2.82, 24.47], [-7.99, 1.64, 22.93], [-6.33, 1.43, 20.59], [-9.15, 1.64, 20.35], [-3.93, 4.3, 33.22], [-6.12, 5.31, 31.84], [-4.15, 6.7, 30.33], [-6.12, 5.31, 28.84], [-3.93, 4.3, 27.37], [-6.12, 5.31, 25.9], [-4.09, 6.74, 24.48], [-6.11, 5.29, 23.1], [-4.03, 3.96, 21.55], [-6.08, 5.29, 20.27], [-3.27, -2.9, 33.22], [-5.46, -1.89, 31.84], [-3.49, -0.5, 30.33], [-5.46, -1.89, 28.84], [-3.27, -2.9, 27.37], [-5.46, -1.89, 25.9], [-3.46, -0.5, 24.56], [-5.3, -1.88, 22.93], [-2.96, -2.85, 21.47], [-4.72, -0.88, 20.34], [-1.52, 0.89, 33.22], [-3.71, 1.9, 31.84], [-1.74, 3.29, 30.33], [-3.71, 1.9, 28.84], [-1.52, 0.89, 27.37], [-3.71, 1.9, 25.9], [-1.74, 3.25, 24.54], [-4.55, 1.19, 22.64], [-1.55, 0.88, 22.57], [-3.07, 1.69, 20.28], [-7.43, -3.28, 33.22], [-1.96, 5.69, 31.84], [-7.65, -0.88, 30.33], [-1.96, 5.69, 28.84], [-7.43, -3.28, 27.37], [-1.96, 5.69, 25.9], [-7.63, -0.88, 24.23], [-2.0, 5.54, 22.95], [-6.36, -3.2, 20.62], [-1.47, 4.53, 20.35], [-9.84, 0.13, 33.22], [-4.37, 9.1, 31.84], [-10.06, 2.53, 30.33], [-4.37, 9.1, 28.84], [-9.84, 0.13, 27.37], [-4.37, 9.1, 25.9], [-10.08, 2.54, 24.55], [-3.45, 8.74, 22.66], [-2.72, 7.08, 20.62], [-1.48, -0.82, 20.26]], "largest_force_eV_per_A": 0.041}, "notes_on_the_results": {"warnings": ["The joined cell has rearranged, moving an atom of Sn in AuSn by 1.5 Å, and another search could end elsewhere.", "Alone, the slab of AuSn has rearranged, moving an atom of Au by 3.1 Å. Its bare levels are that slab's, and the work is measured against it."]}, "run_times": ["structure search with the learned potential PET-MAD and D3 (174 atoms): 518 s on 16 vCPUs (AMD EPYC).", "r²SCAN+rVV10 relaxation of a slab in our DFT code, 5 runs (70 to 174 atoms): 122 to 773 s each on 16 vCPUs (Intel Xeon).", "r²SCAN+rVV10 single point of a slab in our DFT code, 2 runs (174 atoms): 466 to 800 s each on 60 vCPUs (Intel Xeon).", "r²SCAN+rVV10 single point of a slab in our DFT code, 3 runs (70 to 104 atoms): 195 to 354 s each on 16 vCPUs (Intel Xeon)."]}